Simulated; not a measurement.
{"formula": "Na4BiIn3O8", "space_group": "R-3m", "property": "relaxed structure and formation energy", "method": {"name": "r²SCAN", "program": "dft", "known_error": "On oxides and halides in our tests, it missed measured formation enthalpies by 0.07 eV per atom and volumes by 1% on average. Its competing phases and elements may have used any of our builds. Put on one zero, their energies agreed within 0.13 meV per atom in nine of ten, but about one magnetic run in fifty ended in another state."}, "notes": ["A learned potential took the relaxation's first steps, and DFT finished it. No distortion of lower symmetry was looked for, except any that an order of spins or orbitals brings, so the crystal may be unstable against one.", "The values with spin–orbit coupling rest on a further run, with no atom moved. All the others leave it out. In our tests on four compounds of Pb, formation energies lay 0.12 eV per atom below measured enthalpies on average without the coupling, and 0.03 below with it.", "The hull is built from a list of measured and predicted phases of these elements, in the same method. Most of those were relaxed by a learned potential and then loosely by DFT, which in a few left the potential's cell as it was.", "Without spin–orbit coupling, which lowers free atoms of Tl, Pb, Bi and Po, the cohesive energy is too high.", "A label such as Na1 counts that element's sites, in the structure's order.", "The formation energy is relative to bcc Na, rhombohedral Bi, tetragonal In and O₂ molecules.", "Our list of phases has no other structure of this formula, so none was compared.", "The gap of an oxide of Zn, Cd, In or tetravalent Sn in r²SCAN is often half the real one."], "caution": "Some of these results are doubtful; see the notes after them.", "values": {"formation_energy_eV_per_atom": -1.73, "energy_above_hull_meV_per_atom": 49, "cohesive_energy_eV_per_atom": 4.01, "band_gap_eV": 1.78, "density_g_per_cm3": 6.15, "volume_Å3_per_atom": 13.05, "magnetic_order": "none", "formation_energy_with_spin_orbit_eV_per_atom": -1.699, "band_gap_with_spin_orbit_eV": 1.77, "dimensions_of_bonding": 3, "is_polar": false, "nearest_neighbours_Å": {"In–O": 2.22, "Bi–O": 2.35, "Na–O": 2.38}, "neighbours": {"Na1": "6 O at 2.38 Å [NaO₆ octahedron, angles 83 to 97°]", "Na2": "6 O (2 at 2.48 and 4 at 2.50 Å) [NaO₆ octahedron, angles 84 to 96°]", "Bi": "6 O at 2.35 Å [BiO₆ octahedron, angles 84 to 96°]", "In": "6 O (4 at 2.22 and 2 at 2.24 Å) [InO₆ octahedron, angles 84 to 96°]", "O1": "3 In at 2.24 Å and 3 Na at 2.48 Å", "O2": "2 In at 2.22 Å, 1 Bi at 2.35 Å and 3 Na (1 at 2.38 and 2 at 2.50 Å)"}, "shortest_distances_of_other_pairs_Å": {"Na–Na": 3.32, "Bi–In": 3.32, "In–In": 3.32, "Na–Bi": 3.34, "Na–In": 3.34}, "lowest_mixture_of_other_formulas": [{"formula": "NaInO2", "space_group": "R-3m", "share_of_atoms": 0.75, "formation_energy_eV_per_atom": -1.88, "structure_is_from": "the Materials Project"}, {"formula": "NaBiO2", "space_group": "C2/c", "share_of_atoms": 0.25, "formation_energy_eV_per_atom": -1.479, "structure_is_from": "the Materials Project"}], "energy_above_that_mixture_meV_per_atom": 49}, "structure": {"cell": {"a": 6.634, "c": 16.439}, "sites": [["Na", "3a", 0, 0, 0], ["Na", "9e", 0.5, 0, 0], ["Bi", "3b", 0, 0, 0.5], ["In", "9d", 0.5, 0, 0.5], ["O", "6c", 0, 0, 0.2378], ["O", "18h", 0.1577, 0.8423, 0.0939]], "relaxed_in": "r²SCAN", "before_relaxation": {"source": "a calculated one from the Alexandria database", "space_group": "R-3m", "cell": {"a": 6.714, "c": 16.744}, "sites": [["Na", "3a", 0, 0, 0], ["Na", "9e", 0.5, 0, 0], ["Bi", "3b", 0, 0, 0.5], ["In", "9d", 0.5, 0, 0.5], ["O", "6c", 0, 0, 0.2376], ["O", "18h", 0.1585, 0.8415, 0.094]]}}, "notes_on_the_results": {"notes": ["Through its 6 O, Na1 shares edges with 6 Na and 6 In, and corners with 6 Bi. Through its 6 O, Na2 shares edges with 6 Na, 2 Bi and 4 In, and corners with 6 In. Through its 6 O, Bi shares edges with 6 Na and 6 In, and corners with 6 Na. Through its 6 O, In shares edges with 6 Na, 2 Bi and 4 In, and corners with 6 Na.", "No moments survive from a start with parallel spins.", "Whether the band gap is direct is left open, since the calculated cell is nearly 4 copies of a smaller one, whose bands it folds together."]}, "run_times": {"relaxation_and_ground_state": ["The learned potential PET-MAD, first guess at the structure, which DFT may not use (16 atoms): 17 s on 4 vCPUs (AMD EPYC).", "r²SCAN single point, 3 runs (16 atoms): from 6 s (3×3×3 k-mesh) to 19 s (6×6×6 k-mesh) on 4 vCPUs (Intel Xeon), summing to 42 s.", "r²SCAN relaxation (16 atoms, 50 k-points, 6 steps): 19 s on 4 vCPUs (Intel Xeon).", "r²SCAN single point with band energies, 4 runs (16 atoms, 50 k-points): from 10 s (bands at 15 k-points) to 22 s (bands at 51 k-points) on 4 vCPUs (Intel Xeon), summing to 57 s.", "r²SCAN+SOC single point with band energies (16 atoms, 3×3×3 k-mesh, bands at 11 k-points): 8 s on 16 vCPUs (Intel Xeon).", "Together these used 11 vCPU-minutes."]}}